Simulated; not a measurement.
{"material": "amorphous SiO₂/largely crystalline HfO₂ with an oxide layer of 75% Ta and 25% V", "family": "dipole layers between amorphous silica and largely crystalline hafnia", "design": {"dopant": "Ta", "codopant": "V", "share": 25}, "added_cations_1e14_per_cm2": {"Ta": 5.44, "V": 1.81}, "method": "Learned potentials made this structure. NEP89 quenched the two films, and PET-MAD relaxed them, and then, with every mass set to 25 u, melted the middle of the stack at 5000 K, held it at 3200 K for 4.5 ps, cooled it to 1400 K in 9 ps and then to 100 K, and relaxed it. r²SCAN at 500 eV (PAW, Γ point, dipole correction) then relaxed it for up to 12 steps, towards 0.12 eV/Å. Atoms tagged 0 stayed where the potentials put them, and those tagged 2 moved as one body. The undoped stacks' and crystalline oxides' values were calculated beforehand in the DFT code, with the same PAW files. A threshold shift is the vacuum step of a blank, which is the same stack with a layer of HfO₂, less this stack's.", "check_against_measurements": "This method missed its check: for six elements, differences between mean shifts were 0.32 V off, where 0.25 was allowed and predicting no change gives 0.44. That supports a large change's direction, and not its size. The other quantities are unchecked. No measured shift was compared for V.", "limits": "There is no silicon channel, gate metal or fixed charge, and the layer was put at the interface by hand. The potentials have no explicit long-range electrostatics. PET-MAD's energies favour large dipoles more than r²SCAN's do, so it probably exaggerates differences between layers. The slab's free faces can set its gap. The melt's height is fixed by an assumed volume for each oxide, which the added thickness mostly repeats.", "note": "This is one small glass. Its step scatters from glass to glass by 0.6 to 1.2 V, depending on the layer, so only the mean of many is a prediction. A state's shares are as the DFT code divides it among the atoms, and another division would give other shares.", "zero_of_the_shifts": "The blank only adds HfO₂ to HfO₂, which should shift nothing, yet its vacuum step lies 0.26 ± 0.05 V from that of the stack with no layer, for an unknown cause. So the zero of these shifts is unsure by about that much, and those from the blank were mostly more negative than the measured ones. This layer's mean shift is negative from the blank and positive from the stack with no layer, so the calculation doesn't show which way it moves a threshold.", "threshold_shift_of_all_cells_V": {"mean": -0.199, "standard_error": 0.051, "cells": 126, "mean_from_the_stack_with_no_layer": 0.058}, "r2SCAN": {"vacuum_step_hafnia_less_silica_eV": -1.463, "slab_gap_eV": 2.921, "highest_filled_state_shares": {"O": 0.96, "Si": 0.0, "Hf": 0.03, "Ta": 0.0, "V": 0.0}, "lowest_empty_state_shares": {"O": 0.29, "Si": 0.01, "Hf": 0.01, "Ta": 0.03, "V": 0.66}, "threshold_shift_V": 0.361, "largest_force_left_eV_per_angstrom": 0.079, "dopants": {"Ta": {"effective_coordination_number": 4.88, "oxygen_bond_angstrom": 1.918, "share_of_its_oxygens_on_Si": 0.25, "share_of_its_oxygens_on_Hf": 0.61}, "V": {"effective_coordination_number": 3.94, "oxygen_bond_angstrom": 1.736, "share_of_its_oxygens_on_Si": 0.22, "share_of_its_oxygens_on_Hf": 0.67}}, "Si_O_Si_bridges": 43, "oxygens_on_one_Si": 10, "O_O_bonds": 0}, "structure_from_the_learned_potentials": {"cell_angstrom": [10.5, 10.5, 30.0], "elements": "O Si O Si O O Si Si O Si O Si O O O O Si O O O O Si Si O O O Si O O O O O Si O O O O Si O O O O Si O O Si Si Si O O O Si O O Si O O O O O O Si Si O O O O O Si Si Si Si O O O O O Hf O Hf O Hf O O O O Hf O O O Hf O O O Hf Hf O O O O O Hf O O O Hf O O O O O Hf Hf Hf Hf Hf Hf O O Hf O O O O Hf Hf O Hf O O Hf O Hf O O O O Hf Hf Hf O O O O Ta O O O O O O O O Ta O O O O Ta O O V Ta Ta O O O O O V Ta O", "tags": "1100011110000011101010000110011010101000100101000000110010011111111111001212111211112212122112111112212212221221121221222122121222221111221212111111111111111111111111111111", "positions_angstrom": [[7.661, 7.499, 13.845], [6.341, 2.646, 11.359], [5.775, 4.204, 5.738], [0.482, 7.724, 6.382], [7.397, 4.171, 7.748], [2.923, 3.465, 10.06], [5.634, 8.915, 11.252], [0.546, 8.819, 12.381], [6.321, 4.009, 12.31], [7.151, 4.893, 6.301], [1.87, 5.605, 8.617], [2.647, 4.184, 8.627], [4.549, 8.046, 6.639], [10.038, 4.964, 7.613], [6.714, 2.692, 9.781], [5.892, 7.275, 11.117], [6.639, 6.589, 9.831], [0.224, 9.252, 5.837], [7.899, 7.585, 9.612], [6.677, 8.81, 7.752], [4.821, 2.039, 11.402], [1.114, 0.074, 6.29], [10.056, 5.0, 5.982], [2.691, 8.866, 8.542], [0.391, 0.531, 7.658], [8.586, 5.567, 12.35], [0.976, 2.92, 12.967], [0.072, 7.45, 7.957], [1.223, 1.496, 5.508], [10.083, 5.897, 10.082], [10.244, 1.991, 12.442], [8.544, 4.627, 5.477], [2.716, 9.596, 10.09], [0.797, 4.043, 5.501], [2.328, 2.322, 12.272], [3.434, 2.932, 5.793], [6.546, 9.763, 10.163], [5.918, 7.465, 7.27], [4.088, 4.281, 7.892], [10.306, 6.548, 5.499], [0.623, 7.208, 12.515], [8.363, 1.619, 7.843], [0.286, 5.98, 8.638], [9.241, 3.54, 10.644], [2.669, 10.062, 6.343], [3.811, 6.576, 14.38], [9.507, 0.617, 8.465], [7.537, 9.067, 9.098], [5.611, 6.534, 8.563], [2.092, 7.518, 6.33], [8.942, 9.605, 8.57], [4.738, 3.371, 6.695], [7.657, 1.771, 11.871], [9.655, 1.085, 10.03], [7.131, 2.637, 8.233], [1.788, 3.089, 7.755], [7.392, 5.234, 10.166], [5.706, 2.26, 7.466], [6.842, 6.506, 6.333], [7.846, 10.059, 14.866], [4.062, 9.114, 10.921], [9.166, 2.043, 11.25], [1.039, 5.926, 13.432], [3.376, 8.073, 14.801], [0.702, 4.509, 12.666], [1.376, 9.206, 10.982], [3.74, 0.164, 15.66], [2.847, 0.744, 10.111], [3.238, 2.121, 10.941], [8.892, 5.09, 10.83], [1.808, 2.898, 6.117], [3.081, 8.616, 6.977], [7.432, 5.256, 18.828], [2.129, 8.795, 24.519], [9.126, 7.661, 20.72], [5.629, 8.793, 24.515], [0.131, 5.203, 18.914], [0.287, 6.491, 20.398], [6.292, 9.417, 12.65], [3.88, 2.395, 24.081], [9.216, 1.974, 15.997], [3.901, 0.778, 20.317], [9.242, 2.434, 20.566], [5.652, 2.592, 21.002], [3.882, 3.865, 22.69], [7.382, 3.864, 22.699], [4.1, 3.687, 20.344], [2.138, 6.352, 24.463], [2.012, 7.646, 20.419], [0.379, 3.868, 22.702], [7.379, 2.391, 24.085], [9.091, 4.539, 17.018], [5.911, 1.714, 16.351], [9.129, 6.351, 24.47], [3.806, 6.672, 20.336], [0.574, 1.509, 20.247], [4.573, 2.163, 18.894], [7.469, 8.131, 19.009], [2.433, 5.106, 20.883], [2.133, 3.543, 24.511], [7.384, 1.138, 22.499], [7.503, 5.852, 16.835], [3.888, 6.393, 22.504], [0.372, 1.142, 22.504], [3.173, 0.164, 18.439], [5.632, 4.982, 22.987], [0.377, 9.113, 22.705], [7.382, 6.391, 22.508], [7.674, 2.108, 18.524], [3.878, 9.113, 22.698], [9.128, 3.542, 24.519], [9.089, 3.871, 19.045], [0.097, 6.051, 16.898], [3.881, 7.644, 24.091], [1.946, 9.008, 18.826], [0.379, 7.646, 24.098], [9.13, 4.983, 22.994], [2.189, 10.319, 20.84], [5.631, 1.099, 24.451], [7.38, 7.643, 24.095], [3.878, 1.138, 22.499], [8.75, 10.349, 20.706], [7.382, 9.11, 22.7], [5.631, 6.349, 24.464], [7.715, 0.971, 16.758], [0.378, 2.395, 24.089], [0.096, 7.841, 18.73], [5.63, 10.227, 22.982], [0.382, 6.394, 22.513], [9.128, 8.794, 24.523], [2.128, 10.23, 22.988], [5.627, 3.541, 24.511], [7.358, 6.548, 20.413], [5.726, 10.492, 20.765], [9.046, 5.125, 20.862], [8.566, 10.023, 17.759], [2.128, 1.103, 24.455], [9.128, 10.23, 22.988], [7.227, 1.467, 20.444], [2.133, 4.984, 22.989], [3.984, 5.017, 18.756], [9.126, 1.1, 24.462], [0.205, 2.464, 18.404], [5.423, 5.223, 20.902], [0.503, 2.348, 16.358], [2.071, 6.391, 17.516], [7.129, 5.012, 14.988], [5.604, 7.637, 20.316], [5.748, 9.951, 17.827], [1.275, 9.549, 13.662], [4.026, 5.579, 15.685], [1.024, 2.767, 14.557], [5.2, 6.461, 13.564], [6.876, 5.596, 13.296], [1.241, 4.222, 16.665], [8.887, 7.115, 16.68], [3.306, 2.876, 16.73], [9.429, 9.242, 12.516], [4.265, 1.333, 17.122], [2.463, 2.384, 20.44], [3.884, 8.132, 18.762], [5.677, 8.383, 18.424], [3.018, 4.872, 17.087], [9.178, 9.136, 19.268], [1.253, 0.695, 16.171], [0.446, 6.118, 14.916], [0.344, 10.314, 19.169], [5.901, 7.226, 17.212], [2.669, 5.903, 13.476], [7.868, 9.126, 13.492], [2.252, 9.586, 15.318], [1.628, 8.763, 16.819]]}, "structure_after_r2SCAN": {"cell_angstrom": [10.5, 10.5, 30.0], "elements": "O Si O Si O O Si Si O Si O Si O O O O Si O O O O Si Si O O O Si O O O O O Si O O O O Si O O O O Si O O Si Si Si O O O Si O O Si O O O O O O Si Si O O O O O Si Si Si Si O O O O O Hf O Hf O Hf O O O O Hf O O O Hf O O O Hf Hf O O O O O Hf O O O Hf O O O O O Hf Hf Hf Hf Hf Hf O O Hf O O O O Hf Hf O Hf O O Hf O Hf O O O O Hf Hf Hf O O O O Ta O O O O O O O O Ta O O O O Ta O O V Ta Ta O O O O O V Ta O", "tags": "1100011110000011101010000110011010101000100101000000110010011111111111001212111211112212122112111112212212221221121221222122121222221111221212111111111111111111111111111111", "positions_angstrom": [[7.905, 7.117, 13.699], [6.351, 2.427, 11.306], [5.775, 4.204, 5.738], [0.482, 7.724, 6.382], [7.397, 4.171, 7.748], [2.939, 3.419, 10.045], [5.666, 8.919, 11.244], [0.726, 8.569, 12.346], [6.406, 3.71, 12.316], [7.151, 4.893, 6.301], [1.87, 5.605, 8.617], [2.647, 4.184, 8.627], [4.549, 8.046, 6.639], [10.038, 4.964, 7.613], [6.695, 2.686, 9.759], [5.76, 7.308, 11.008], [6.616, 6.59, 9.848], [0.224, 9.252, 5.837], [7.882, 7.583, 9.632], [6.677, 8.81, 7.752], [4.824, 1.863, 11.308], [1.114, 0.074, 6.29], [10.056, 5.0, 5.982], [2.691, 8.866, 8.542], [0.391, 0.531, 7.658], [8.818, 5.182, 12.364], [1.041, 2.717, 12.895], [0.072, 7.45, 7.957], [1.223, 1.496, 5.508], [10.075, 5.843, 10.071], [10.213, 1.926, 12.406], [8.544, 4.627, 5.477], [2.755, 9.564, 10.072], [0.797, 4.043, 5.501], [2.353, 2.076, 12.19], [3.434, 2.932, 5.793], [6.56, 9.789, 10.158], [5.918, 7.465, 7.27], [4.088, 4.281, 7.892], [10.306, 6.548, 5.499], [0.876, 6.965, 12.509], [8.363, 1.619, 7.843], [0.286, 5.98, 8.638], [9.21, 3.41, 10.47], [2.669, 10.062, 6.343], [4.128, 6.212, 14.073], [9.507, 0.617, 8.465], [7.537, 9.067, 9.098], [5.611, 6.534, 8.563], [2.092, 7.518, 6.33], [8.942, 9.605, 8.57], [4.738, 3.371, 6.695], [7.687, 1.554, 11.736], [9.756, 1.001, 10.014], [7.131, 2.637, 8.233], [1.788, 3.089, 7.755], [7.374, 5.258, 10.298], [5.706, 2.26, 7.466], [6.842, 6.506, 6.333], [8.183, 9.511, 14.821], [4.099, 9.232, 10.98], [9.185, 1.948, 11.183], [1.427, 5.647, 13.289], [3.653, 7.694, 14.463], [0.89, 4.295, 12.55], [1.459, 9.053, 10.947], [4.26, -0.346, 15.325], [2.809, 0.701, 9.97], [3.248, 2.021, 10.845], [8.924, 4.955, 10.772], [1.808, 2.898, 6.117], [3.081, 8.616, 6.977], [8.167, 4.314, 18.704], [2.866, 7.817, 24.341], [9.914, 6.748, 20.571], [6.366, 7.815, 24.337], [0.768, 4.405, 18.744], [1.079, 5.613, 20.246], [6.482, 9.218, 12.631], [4.617, 1.418, 23.903], [9.696, 1.097, 15.942], [4.66, -0.063, 20.083], [9.957, 1.527, 20.466], [6.226, 1.559, 20.714], [4.619, 2.887, 22.512], [8.118, 2.886, 22.521], [4.734, 2.862, 20.119], [2.875, 5.374, 24.286], [2.746, 6.783, 20.217], [1.116, 2.89, 22.525], [8.116, 1.413, 23.908], [9.878, 3.611, 16.802], [6.484, 0.89, 16.307], [9.866, 5.373, 24.293], [4.553, 5.839, 20.195], [1.306, 0.616, 20.126], [5.026, 1.498, 18.633], [8.253, 7.217, 18.882], [3.116, 4.234, 20.705], [2.87, 2.566, 24.333], [8.12, 0.161, 22.322], [8.211, 4.897, 16.746], [4.625, 5.415, 22.327], [1.109, 0.164, 22.327], [3.927, -0.628, 18.158], [6.369, 4.004, 22.809], [1.114, 8.136, 22.528], [8.119, 5.414, 22.331], [8.323, 1.25, 18.453], [4.615, 8.135, 22.521], [9.864, 2.564, 24.341], [9.801, 2.961, 18.984], [0.81, 5.43, 16.843], [4.618, 6.666, 23.914], [2.729, 8.143, 18.566], [1.116, 6.669, 23.921], [9.866, 4.005, 22.817], [3.014, 9.411, 20.64], [6.368, 0.121, 24.273], [8.116, 6.666, 23.917], [4.615, 0.16, 22.322], [9.481, 9.432, 20.566], [8.118, 8.133, 22.523], [6.368, 5.371, 24.287], [8.252, 0.042, 16.732], [1.115, 1.417, 23.911], [0.823, 6.983, 18.517], [6.367, 9.249, 22.804], [1.118, 5.416, 22.336], [9.864, 7.816, 24.345], [2.865, 9.252, 22.81], [6.364, 2.563, 24.334], [8.143, 5.635, 20.265], [6.454, 9.538, 20.539], [9.785, 4.191, 20.723], [9.356, 9.164, 17.619], [2.865, 0.125, 24.278], [9.865, 9.253, 22.811], [7.924, 0.53, 20.319], [2.869, 4.006, 22.811], [4.646, 4.342, 18.592], [9.862, 0.122, 24.284], [0.871, 1.701, 18.306], [6.149, 4.258, 20.728], [0.839, 1.908, 16.256], [2.785, 5.91, 17.433], [7.457, 4.421, 14.927], [6.389, 6.703, 20.194], [6.711, 8.994, 17.653], [1.463, 9.303, 13.607], [4.38, 5.212, 15.349], [1.117, 2.521, 14.474], [5.566, 6.18, 13.351], [7.15, 5.169, 13.303], [1.991, 3.641, 16.611], [9.491, 6.247, 16.598], [4.229, 2.503, 16.35], [9.6, 8.927, 12.423], [4.746, 0.782, 16.825], [3.131, 1.496, 20.355], [4.686, 7.39, 18.696], [6.482, 7.481, 18.319], [3.723, 4.357, 16.869], [9.942, 8.264, 19.114], [1.925, 0.431, 16.009], [1.116, 5.694, 14.863], [1.114, 9.423, 19.071], [6.609, 6.248, 17.16], [3.048, 5.57, 13.069], [8.064, 8.738, 13.37], [2.64, 9.22, 15.127], [2.111, 8.315, 16.614]]}, "run_times": ["melt and quench of 2 cells with the learned potential PET-MAD, 64 runs (172 atoms): 2,149 to 5,078 s each on 4 vCPUs (AMD EPYC, Intel Xeon).", "r²SCAN relaxation, 128 runs (172 atoms): 144 to 738 s each on 16 vCPUs (AMD EPYC, Intel Xeon).", "HSE06 single point, 4 runs (172 atoms): 580 to 1,245 s each on 16 vCPUs (AMD EPYC, Intel Xeon)."]}